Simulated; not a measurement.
{"formula": "Ga2PoSe4", "space_group": "I4/m", "property": "electric field gradients and quadrupole couplings", "method": {"name": "r²SCAN+rVV10", "program": "dft", "known_error": "In our tests on 74 crystals, 83 quadrupole couplings of various elements lay typically 10% from the measured ones, and within 25% four times in five, though small ones can be far off."}, "notes": ["The gradients are for atoms at rest. Vzz is the tensor's principal value of largest size. A coupling is the size of eQVzz/h, for the isotope's tabulated quadrupole moment Q (Stone, IAEA, INDC(NDS)-0833, 2021).", "Spin–orbit coupling is left out, which can move the gradients at and beside Po. In our tests it moved some heavy elements' by next to nothing, and Bi's in Bi₂Se₃ by over half.", "We haven't compared a gradient at Po with measurement, so the known error doesn't cover it.", "The remaining notes are on the crystal's structure and ground state.", "Nearly all the compounds of Po from which the hull is built are copies of like elements' compounds, so a missing competing phase is likelier than usual."], "caution": "The crystal's structure or ground state is in some doubt; see the notes after the results.", "structure": {"cell": {"a": 7.609, "c": 6.396}, "sites": [["Ga", "4d", 0, 0.5, 0.25], ["Po", "2a", 0, 0, 0], ["Se", "8h", 0.1765, 0.3368, 0]], "relaxed_in": "r²SCAN+rVV10", "starting_structure": "a guess, made by putting other elements into another crystal's structure, with its cell estimated from like compounds, by learned potentials and a fit to DFT's volumes"}, "values": {"sites": {"Ga": {"Vzz_1e21_V_per_m2": -1.96, "asymmetry": 0.0, "Vzz_axis": "along c", "isotope": "69Ga", "quadrupole_coupling_size_MHz": 8.12, "highest_NQR_line_MHz": 4.06}, "Po": {"Vzz_1e21_V_per_m2": -292, "asymmetry": 0.0}, "Se": {"Vzz_1e21_V_per_m2": -11.1, "asymmetry": 0.31}}}, "ground_state": {"method": "r²SCAN+rVV10", "program": "dft", "energy_above_hull_meV_per_atom": 0, "magnetic_order": "none"}, "notes_on_the_results": {"notes": ["By Löwdin's projections, Ga's p orbital along the axis of Vzz holds 0.56 electrons, and the two across it 0.58 each on average. These counts move charge from anions to cations, so they compare only between sites with like neighbours, and to about 0.03 electron. In our tests an imbalance of under 0.2 electron followed the gradient poorly.", "The remaining notes are on the crystal's structure and ground state.", "Spin–orbit coupling narrows the gap in r²SCAN+rVV10 little, if at all. In our tests on such compounds of Pb, Bi or Po, that gap was typically 20 to 30% narrower than HSE06's, which may itself be too wide."]}, "run_times": {"this_property": ["r²SCAN+rVV10 single point with electric field gradients (7 atoms, 6×6×6 k-mesh): 21 s on 4 vCPUs (Intel Xeon).", "r²SCAN+rVV10 single point (7 atoms, 6×6×6 k-mesh): 23 s on 4 vCPUs (Intel Xeon).", "Together these used 2.9 vCPU-minutes."]}}